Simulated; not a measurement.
{"subject": "Segregation of W in place of Al to the Σ5 (310)[001] symmetric tilt boundary of IrAl (CsCl type)", "series": ["Guests in place of Al at the Σ5 (310)[001] symmetric tilt boundary of IrAl (CsCl type), in which the guest changes", "W in place of Al at the grain boundaries of IrAl (CsCl type), in which the boundary changes"], "method": "Plane-wave PAW r²SCAN, at a cutoff of 570 eV, with no spin–orbit coupling, zero-point energy or entropy. The periodic cell has 156 sites and one guest for every 0.85 nm² of the boundary, 9.0 Å from its images. Its size is fixed, and its second boundary, whose atoms are held, is 12.8 Å away. The learned potential PET-MAD proposed forms at the boundary from 33 starts. r²SCAN relaxed 4 of those forms, mostly the likeliest to be lowest. The perfect crystal, in a cell of 128 sites, was searched likewise. Throughout, the perfect crystal included, the guest replaces one Al atom. It may prefer another sort of site, which isn't compared here. A guest beside a vacancy wasn't tried, and a large one may lie lower there. Relaxations ran to 0.015 eV/Å, looser than the program's default, on 4 k-points with a Gaussian smearing of 0.25 eV. Each energy is a single point on 26 k-points, at a smearing of 0.15 eV, with a search for lower electronic states, extrapolated to no smearing. In those the program solves a few k-points and interpolates to the rest, which isn't its default, and the search's trials take a coarser mesh. The other cells' meshes are about as dense. The other methods are such single points on r²SCAN's lowest structures, scaled to their own volume of IrAl: PBEsol (330 eV, lengths × 0.9984) and RPBE (330 eV, lengths × 1.0128). Neighbours are an element's atoms up to 1.25 times as far as its nearest. A Bader charge is left out where the program warned that the basins are ill-defined. A segregation energy is a form's energy less that of the guest's lowest form in the perfect crystal, so a negative one means that the boundary binds it. Whether the guest would dissolve or precipitate isn't tested.", "known_errors": "In our tests on 6 cases in conducting compounds, twice the area moved the lowest segregation energy by 0.03 eV on average (3% of the mean size, and at most 0.05 eV), and the change in the work of separation by 0.02 eV on average (2% of the mean size, and at most 0.03 eV). Harder searches on other potentials found a form over 0.05 eV lower, in the bulk or at the boundary, in 1 of 20 random cases, and on the faces in 1 of 20. The wider cells were of NiAl, RuAl and TiN, the searches were in those, ZrN and TaN, and neither had a silicide or an antisite. Perfect IrAl is barely stable against vacancies, and in r²SCAN slightly unstable. ", "lab_check": "Too few measurements could be compared to pass or fail our segregation energies in conducting compounds. Against the only one, a loosely measured free energy in NiAl, r²SCAN bound the guest too strongly, by 438% of the measured size.", "clean_boundary": {"method": "r²SCAN", "crystal": "CsCl type", "sigma": 5, "disorientation_deg": 36.87, "energy_J_m2": 1.369, "excess_volume_A": 0.5, "work_of_separation_J_m2": 3.67, "roomiest_hole_radius_A": 2.25, "roomiest_hole_radius_in_the_bulk_A": 1.67, "repeat_in_coincidence_cells": 1, "found_by": "A search of 1,011 trials on interatomic potentials, ranked by the learned PET-MAD, varied the grains' slide, the boundary's number of atoms and its repeat, at the crystal's composition. r²SCAN relaxed the lowest candidates, and this is the lowest of those that ended soundly, or the simplest that ties with it."}, "in_the_perfect_crystal": [{"form": "in place of Al", "r²SCAN": {"site_without_the_guest": {"neighbours": "8 Ir at a mean 2.59 Å and 6 Al at a mean 2.99 Å", "Voronoi_volume_A3": 13.4}, "guest_to_neighbours_A": {"Ir": [2.61, 2.61, 2.61, 2.61, 2.61, 2.61, 2.61, 2.61], "Al": [3.03, 3.03, 3.03, 3.03, 3.03, 3.03]}, "guest_Voronoi_volume_A3": 13.8, "largest_move_of_the_host_A": 0.03, "guest_Bader_charge_e": 1.24, "guest_Hirshfeld_moment_muB": 0.0}, "PBEsol": {"guest_Hirshfeld_moment_muB": 0.0}, "RPBE": {"guest_Hirshfeld_moment_muB": 0.0}}], "at_the_boundary": [{"form": "in place of Al, on the plane (the roomiest site)", "such_places_per_nm2": 3.53, "r²SCAN": {"site_without_the_guest": {"neighbours": "8 Ir at a mean 2.72 Å and 6 Al at a mean 3.11 Å", "Voronoi_volume_A3": 15.9}, "guest_to_neighbours_A": {"Ir": [2.69, 2.69, 2.69, 2.69, 2.87, 2.87, 2.87, 2.87], "Al": [2.79, 2.8, 3.01, 3.01, 3.37, 3.37]}, "guest_Voronoi_volume_A3": 16.0, "largest_move_of_the_host_A": 0.1, "guest_Hirshfeld_moment_muB": 0.0, "segregation_energy_eV": -2.44}, "PBEsol": {"guest_Hirshfeld_moment_muB": 0.0}, "RPBE": {"guest_Hirshfeld_moment_muB": 0.0}}, {"form": "in place of Al, 2.0 Å from the plane", "such_places_per_nm2": 7.06, "r²SCAN": {"site_without_the_guest": {"neighbours": "8 Ir at a mean 2.65 Å and 5 Al at a mean 3.02 Å", "Voronoi_volume_A3": 14.6}, "guest_to_neighbours_A": {"Ir": [2.5, 2.51, 2.67, 2.67, 2.75, 2.75, 2.78, 2.78], "Al": [2.88, 3.01, 3.01, 3.09, 3.33]}, "guest_Voronoi_volume_A3": 14.9, "largest_move_of_the_host_A": 0.18, "guest_Bader_charge_e": 1.23, "guest_Hirshfeld_moment_muB": 0.0, "segregation_energy_eV": -1.98}}, {"form": "in place of Al, 3.1 Å from the plane (the tightest site)", "such_places_per_nm2": 7.06, "r²SCAN": {"site_without_the_guest": {"neighbours": "8 Ir at a mean 2.58 Å and 6 Al at a mean 3.03 Å", "Voronoi_volume_A3": 13.4}, "guest_to_neighbours_A": {"Ir": [2.47, 2.47, 2.63, 2.63, 2.65, 2.65, 2.7, 2.7], "Al": [3.03, 3.04, 3.04, 3.04, 3.13, 3.19]}, "guest_Voronoi_volume_A3": 13.9, "largest_move_of_the_host_A": 0.13, "guest_Bader_charge_e": 1.32, "guest_Hirshfeld_moment_muB": 0.0, "segregation_energy_eV": -1.51}}, {"form": "in place of Al, 1.3 Å from the plane", "such_places_per_nm2": 7.06, "r²SCAN": {"site_without_the_guest": {"neighbours": "6 Ir at a mean 2.57 Å and 6 Al at a mean 2.92 Å", "Voronoi_volume_A3": 14.5}, "guest_to_neighbours_A": {"Al": [2.51, 3.0, 3.0, 3.03, 3.05, 3.05], "Ir": [2.58, 2.58, 2.65, 2.65, 2.66, 2.66]}, "guest_Voronoi_volume_A3": 15.1, "largest_move_of_the_host_A": 0.19, "guest_Bader_charge_e": 0.56, "guest_Hirshfeld_moment_muB": 0.0, "segregation_energy_eV": -1.45}}], "lowest_form": {"segregation_energy_eV": {"r²SCAN": -2.44, "PBEsol": -2.26, "RPBE": -2.04}, "agreement": "The methods agree on the sign. In r²SCAN, PBEsol and RPBE the boundary binds the guest. They span 0.40 eV, or 16% of the largest."}, "cohesion": {"method": "The cell is parted at the weakest cut that was found for the clean boundary (others may be as weak) by 13 Å of vacuum, with a dipole correction, and relaxed. The change in the work of separation is the guest's energy on the faces less that in its lowest form at the boundary (Rice and Wang's measure), so a positive one strengthens it and a negative one embrittles it. This is ideal brittle parting, with no plasticity, and it matters only as far as the guest gathers there. r²SCAN relaxed 3 of the potential's forms on the faces.", "lab_check": "Too few measurements could be compared to pass or fail our changes to cohesion in conducting compounds. r²SCAN had the right sign for 0 of 2 guests that mechanical tests find to strengthen NiAl's boundaries, or for 2 of 2 with the guest left where the cut finds it. No other compound was checked.", "with_the_guest_in_its_lowest_form_on_or_just_under_either_face": {"form": "in place of Al, 2.5 Å beneath the outermost plane of a face that ends in Al", "r²SCAN": {"site_without_the_guest": {"neighbours": "8 Ir at a mean 2.58 Å and 6 Al at a mean 2.98 Å", "Voronoi_volume_A3": 13.2}, "guest_to_neighbours_A": {"Ir": [2.51, 2.51, 2.55, 2.55, 2.69, 2.69, 2.7, 2.7], "Al": [2.76, 3.01, 3.03, 3.03, 3.14, 3.18]}, "guest_Voronoi_volume_A3": 13.6, "largest_move_of_the_host_A": 0.18, "guest_Bader_charge_e": 1.37, "guest_Hirshfeld_moment_muB": 0.0, "change_in_work_function_eV": -0.15, "segregation_energy_eV": -2.26}, "PBEsol": {"guest_Hirshfeld_moment_muB": 0.0}, "RPBE": {"guest_Hirshfeld_moment_muB": 0.0}, "change_in_work_of_separation_eV_per_guest": {"r²SCAN": 0.18, "PBEsol": 0.13, "RPBE": 0.08}, "at_this_coverage": {"r²SCAN": {"J_m2": 0.03, "percent_of_the_clean_work": 0.9}}, "agreement": "The methods agree on the sign. In r²SCAN, PBEsol and RPBE it raises the work of separation of the boundary. They span 0.10 eV, or 56% of the largest."}, "with_the_guest_left_where_that_cut_finds_it": {"form": "in place of Al, in the outermost plane of a face that ends in Al", "r²SCAN": {"site_without_the_guest": {"neighbours": "4 Ir at a mean 2.50 Å and 3 Al at a mean 2.90 Å"}, "guest_to_neighbours_A": {"Ir": [2.5, 2.5, 2.53, 2.53], "Al": [2.82, 3.01, 3.01]}, "largest_move_of_the_host_A": 0.11, "guest_Bader_charge_e": 0.77, "guest_Hirshfeld_moment_muB": 0.9, "change_in_work_function_eV": 0.16, "segregation_energy_eV": -1.3}, "PBEsol": {"guest_Hirshfeld_moment_muB": 0.56}, "RPBE": {"guest_Hirshfeld_moment_muB": 0.73}, "change_in_work_of_separation_eV_per_guest": {"r²SCAN": 1.15, "PBEsol": 1.27, "RPBE": 1.04}, "at_this_coverage": {"r²SCAN": {"J_m2": 0.22, "percent_of_the_clean_work": 5.9}}, "agreement": "The methods agree on the sign. In r²SCAN, PBEsol and RPBE it raises the work of this parting, which isn't the easiest. They span 0.23 eV, or 18% of the largest."}}, "structure": {"about": "The lowest form at the boundary, relaxed in r²SCAN, in Å, from the guest outwards. The boundary is normal to z.", "cell": [[8.981, 0.0, 0.0], [0.0, 9.467, 0.0], [0.0, 0.0, 25.613]], "atoms": "W 0.00 0.00 0.00; Ir 1.50 0.63 -2.14; Ir -1.50 0.63 -2.14; Ir -1.50 0.63 2.14; Ir 1.51 0.63 2.14; Al 0.00 2.51 -1.23; Al 0.00 2.51 1.23; Ir -1.48 -2.09 1.30; Ir 1.48 -2.09 1.30; Ir -1.48 -2.09 -1.30; Ir 1.48 -2.09 -1.30; Al -2.99 -0.28 0.00; Al 3.00 -0.28 0.00; Al 0.00 -1.27 -3.12; Al 0.00 -1.27 3.12; Al -2.98 2.58 -1.30; Al 2.99 2.58 -1.30; Al -2.98 2.58 1.31; Al 2.99 2.58 1.30; Al 0.00 1.58 -4.01; Al 0.00 1.58 4.01; Al -3.00 -1.26 -3.09; Al 3.00 -1.26 -3.09; Al -3.00 -1.26 3.09; Al 3.00 -1.26 3.09; Al 0.00 -4.05 1.94; Al 0.00 -4.06 -1.94; Ir -1.51 4.38 0.00; Ir 1.52 4.37 0.00; Ir -1.48 3.52 -3.07; Ir 1.48 3.52 -3.07; Ir -1.48 3.52 3.08; Ir 1.48 3.52 3.08; Ir 4.49 0.67 -2.10; Ir -4.49 0.68 2.10; Ir -4.49 -2.11 1.30; Ir -4.49 -2.12 -1.29; Ir -1.50 -0.31 -5.00; Ir 1.51 -0.31 -5.00; Ir -1.50 -0.30 5.00; Ir 1.51 -0.30 5.00; Al -3.01 1.59 -4.01; Al 3.01 1.59 -4.01; Al -3.01 1.59 4.02; Al 3.01 1.59 4.02; Ir -1.50 -3.16 4.05; Ir -1.50 -3.17 -4.05; Ir 1.50 -3.16 4.05; Ir 1.50 -3.17 -4.05; Al -2.98 -4.05 1.95; Al 2.99 -4.05 1.95; Al -2.99 -4.05 -1.95; Al 2.99 -4.05 -1.95; Ir -4.49 4.31 0.00; Al 0.00 -2.23 -5.92; Al 0.00 -2.23 5.92; Ir -4.49 3.54 -3.08; Ir -4.49 3.54 3.08; Ir -1.50 2.52 -5.91; Ir 1.50 2.52 -5.91; Ir -1.49 2.53 5.91; Ir 1.50 2.53 5.91; Al 0.00 4.44 -4.98; Al 0.00 4.44 4.98; Ir -4.49 -0.31 -5.00; Ir -4.49 -0.31 5.00; Ir -4.49 -3.16 4.05; Ir -4.49 -3.16 -4.05; Al 0.00 0.62 -6.89; Al 0.00 0.62 6.89; Al -2.99 -2.23 -5.92; Al -2.99 -2.23 5.92; Al 2.99 -2.23 -5.92; Al 2.99 -2.23 5.92; Al -2.99 4.43 -4.98; Al 2.99 4.43 -4.98; Al -2.99 4.44 4.98; Al 2.99 4.44 4.98; Al -2.99 0.63 -6.90; Al 3.00 0.63 -6.90; Al -2.99 0.63 6.90; Al 3.00 0.63 6.90; Ir -4.49 2.53 -5.91; Ir -4.49 2.53 5.91; Ir -1.50 -1.29 -7.81; Ir 1.50 -1.29 -7.81; Ir 1.50 -1.29 7.81; Ir -1.50 -1.29 7.81; Ir 1.50 -4.12 -6.90; Ir -1.50 -4.12 -6.90; Ir -1.50 -4.12 6.90; Ir 1.50 -4.12 6.90; Al 0.00 3.43 -7.82; Al 0.00 3.43 7.83; Ir 1.50 1.56 -8.76; Ir -1.50 1.56 -8.76; Ir -1.50 1.56 8.76; Ir 1.50 1.56 8.76; Al -2.99 3.43 -7.82; Al 2.99 3.43 -7.82; Al -2.99 3.43 7.83; Al 2.99 3.43 7.83; Ir -4.49 -1.29 -7.81; Ir -4.49 -1.29 7.81; Ir -4.49 -4.13 -6.90; Ir -4.49 -4.12 6.90; Al 0.00 -3.17 -8.81; Al 0.00 -3.17 8.81; Al 0.00 -0.35 -9.72; Al 0.00 -0.35 9.72; Al -2.99 -3.17 -8.81; Al 3.00 -3.17 -8.81; Al -2.99 -3.17 8.81; Al 3.00 -3.17 8.81; Ir -4.49 1.56 -8.76; Ir -4.49 1.56 8.76; Al -2.99 -0.35 -9.72; Al 3.00 -0.35 -9.72; Al 3.00 -0.35 9.72; Al -3.00 -0.35 9.72; Ir 1.50 4.33 9.72; Ir 1.50 4.33 -9.72; Ir -1.50 4.33 9.72; Ir -1.50 4.33 -9.72; Ir 1.50 -2.27 -10.71; Ir -1.49 -2.27 -10.71; Ir -1.50 -2.27 10.71; Ir 1.50 -2.27 10.71; Al 0.00 2.44 -10.85; Al 0.00 2.44 10.85; Al 2.99 2.44 -10.85; Al -2.99 2.44 -10.85; Al 2.99 2.44 10.85; Al -2.99 2.44 10.85; Ir 4.49 4.33 9.72; Ir -4.49 4.33 -9.72; Ir -1.50 0.51 -11.52; Ir 1.50 0.51 -11.52; Ir -1.50 0.51 11.52; Ir 1.50 0.51 11.52; Ir -4.49 -2.27 -10.71; Ir -4.49 -2.27 10.71; Al 0.00 -4.17 11.51; Al 0.00 -4.17 -11.51; Ir 4.49 0.51 -11.52; Ir 4.49 0.51 11.52; Al 2.99 -4.17 11.51; Al -2.99 -4.17 11.51; Al 2.99 -4.17 -11.51; Al -2.99 -4.17 -11.51; Al 0.00 -1.35 -12.81; Al 2.99 -1.35 -12.81; Al -2.99 -1.35 -12.81; Ir -1.50 3.55 -12.81; Ir 1.50 3.55 -12.81; Ir 4.49 3.55 -12.81"}, "run_times": ["relaxations with the learned potential PET-MAD, which propose the guest's sites, 3 runs (128 to 156 atoms): 43 to 91 s each on 16 vCPUs (Intel Xeon).", "r²SCAN relaxation, 8 runs (128 to 156 atoms): 139 to 1,206 s each on 8 vCPUs (AMD EPYC, Intel Xeon).", "r²SCAN single point, with a search for lower electronic states, in the DFT code, 3 runs (128 to 156 atoms): 34 to 68 s each on one H200.", "r²SCAN single point, with a search for lower electronic states, in the DFT code, 5 runs (128 to 156 atoms): 626 to 1,780 s each on 16 vCPUs (AMD EPYC, Intel Xeon).", "PBEsol stresses of the perfect crystal, for its lattice, in the DFT code (2 atoms): 8 s on 16 vCPUs (AMD EPYC).", "PBEsol single point, with a search for lower electronic states, in the DFT code, 2 runs (128 to 156 atoms): 258 to 267 s each on 16 vCPUs (AMD EPYC, Intel Xeon).", "PBEsol single point, with a search for lower electronic states, in the DFT code (128 atoms): 16 s on one H200.", "RPBE stresses of the perfect crystal, for its lattice, in the DFT code (2 atoms): 8 s on 16 vCPUs (AMD EPYC).", "RPBE single point, with a search for lower electronic states, in the DFT code, 2 runs (128 to 156 atoms): 288 to 347 s each on 16 vCPUs (AMD EPYC, Intel Xeon).", "RPBE single point, with a search for lower electronic states, in the DFT code, 2 runs (128 to 156 atoms): 29 s each on one H200.", "PBEsol single point, with a search for lower electronic states, in the DFT code, 4 runs (156 atoms): 20 to 41 s each on one H100.", "RPBE single point, with a search for lower electronic states, in the DFT code, 3 runs (156 atoms): 24 to 38 s each on one H100.", "r²SCAN relaxation, 4 runs (156 atoms): 204 to 427 s each on 16 vCPUs (AMD EPYC, Intel Xeon).", "r²SCAN relaxation, 2 runs (156 atoms): 16 to 36 s each on one H100.", "r²SCAN single point, with a search for lower electronic states, in the DFT code, 3 runs (156 atoms): 82 to 114 s each on one H100."]}